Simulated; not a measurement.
{"formula": "Tl4PbTe3", "space_group": "I4/mcm", "property": "relaxed structure and ground state", "method": {"name": "LDA", "program": "dft", "in_general": "The crystal is relaxed with density functional theory in a plane-wave PAW code, using LDA, the local density approximation, with spin. DFT starts from a learned potential's guess (PET-MAD or PET-OMat) where that lies near the starting structure, and from the starting structure too where the guess goes far. A few collinear magnetic orders are tried wherever a moment survives, and the relaxation keeps the starting symmetry unless such an order lowers it. All this is at 0 K, for perfectly ordered crystals, without zero-point energy, spin–orbit coupling, a Hubbard U or long-range dispersion forces.", "caveats": ["Its PAW files were made for PBE, and in tests two programs' LDA formation energies typically differed by 0.01 eV per atom, and by 0.02 in oxides."]}, "structure": {"cell": {"a": 8.638, "c": 12.847}, "sites": [["Tl", "16l", 0.1461, 0.6461, 0.1614], ["Pb", "4c", 0, 0, 0], ["Te", "4a", 0, 0, 0.25], ["Te", "8h", 0.3387, 0.8387, 0]], "relaxed_in": "LDA", "starting_structure": "a measured one from the Crystallography Open Database", "before_relaxation": {"space_group": "I4/mcm", "cell": {"a": 8.849, "c": 13.059}, "sites": [["Tl", "16l", 0.1476, 0.6476, 0.162], ["Pb", "4c", 0, 0, 0], ["Te", "4a", 0, 0, 0.25], ["Te", "8h", 0.336, 0.836, 0]]}}, "values": {"volume_Å3_per_atom": 29.96, "density_g_per_cm3": 9.75, "formation_energy_eV_per_atom": -0.272, "band_gap_eV": 0.0, "magnetic_order": "none"}, "measured": ["Measured at an unlisted temperature: a = 8.849 Å and c = 13.059 Å (Inorganic Materials (USSR) 24, 1265, 1988; COD 1539243). The relaxed volume is 6.3% smaller. In the measured cell, the relaxed fractional coordinates put every atom within 0.04 Å of its measured place."], "notes_on_the_results": {"notes": ["Relaxed Tl₄PbTe₃: space group I4/mcm, 16 atoms in the primitive cell, 29.96 Å³ per atom, 9.75 g/cm³", "Neighbours: Tl has 5 Te (1 at 3.14, 2 at 3.37 and 2 at 3.50 Å) and 4 Tl (2 at 3.40, 1 at 3.41 and 1 at 3.57 Å). Pb has 6 Te (2 at 3.21 and 4 at 3.24 Å) [PbTe₆ octahedron]. Te1 has 2 Pb at 3.21 Å and 8 Tl at 3.50 Å. Te2 has 6 Tl (2 at 3.14 and 4 at 3.37 Å) and 2 Pb at 3.24 Å. The shortest Tl–Pb distance is 3.90 Å.", "Formation energy: −0.272 eV per atom, from hcp Tl (space group P6_3/mmc), fcc Pb (space group Fm-3m) and trigonal Te (space group P3_121).", "Magnetism: no moments survive from a start with parallel spins.", "Band gap (LDA): none, or under 0.05 eV, as the valence and conduction bands touch or nearly do. The density of states at the Fermi level, averaged over about 0.1 eV, is under 0.02 per eV per atom."]}, "run_times": {"this_calculation": ["LDA single point, 4 runs (16 atoms): from 10 s (3×3×3 k-mesh, light settings) to 16 s (3×3×3 k-mesh, spin-polarised) on 4 vCPUs (Intel Xeon), summing to 55 s.", "LDA relaxation (16 atoms, 75 k-points, 6 steps): 11 s on 16 vCPUs (AMD EPYC).", "LDA single point with band energies, 2 runs (16 atoms, 75 k-points): 10 s (bands at 49 k-points) and 25 s (bands at 154 k-points) on 16 vCPUs (AMD EPYC).", "LDA single point with band energies, 3 runs (16 atoms, 75 k-points): from 24 s (bands at 29 k-points) to 32 s (bands at 25 k-points) on 4 vCPUs (Intel Xeon), summing to 82 s.", "Together these used 21 vCPU-minutes."]}}